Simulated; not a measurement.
{"title": "Selective deposition: Cu(dmap)₂ [bis(1-dimethylamino-2-propoxo)copper] on a layer of the inhibitor SiMe₃(NMe₂) [(dimethylamino)trimethylsilane] on amorphous SiO₂ with 4.1 OH per nm²", "layer": {"each_molecule_binds_by": "SiMe₃(NMe₂) + H* → SiC₃H₉* + C₂H₇N", "molecules_in_the_full_cell": 4, "molecules_per_nm2": 2.8, "note": "The layer is taken as given here, whether or not it would form and last at a process's temperature."}, "notation": "A star marks what is bound to the surface, and an inhibitor's group is written as its formula in square brackets.", "series": [{"series": "Selective deposition: Cu(dmap)₂ [bis(1-dimethylamino-2-propoxo)copper] on a layer of SiMe₃(NMe₂) [(dimethylamino)trimethylsilane] on each surface", "what_changes": "the surface"}, {"series": "Selective deposition: each precursor on a layer of SiMe₃(NMe₂) [(dimethylamino)trimethylsilane] on amorphous SiO₂ with 4.1 OH per nm²", "what_changes": "the precursor"}, {"series": "Selective deposition: Cu(dmap)₂ [bis(1-dimethylamino-2-propoxo)copper] on a layer of each inhibitor on amorphous SiO₂ with 4.1 OH per nm²", "what_changes": "the inhibitor"}], "method": {"slab": "The slab was cut from a glass that the learned potential PET-MAD-S 1.6 quenched from the melt, and that r²SCAN+rVV10 relaxed to zero stress. Its lower part is held, and the cut bonds there are capped with H or OH. That potential chose which silanols to condense, and annealed the top, and r²SCAN+rVV10 then chose among several forms. Learned potentials proposed the layer's packing. For this record DFT relaxed all but the 34 held atoms of the slab's 149 (Si₃₃C₁₂H₄₄O₆₀), in a periodic cell of 12.05 by 12.04 Å at 91° (1.45 nm²) that is 32.5 Å high. Those atoms and that height are the full layer's.", "dft": "Plane-wave PAW DFT, with a cutoff of 540 eV (around which the plane waves fade out), the Γ point alone, Gaussian smearing of 0.01 eV and a dipole correction. Each gas is one molecule in a box, at the same cutoff. Structures were converged on r²SCAN+rVV10's own forces, to 0.05 eV/Å, or at worst 0.1, unless a doubt says otherwise, by our optimiser, in which a learned potential only chooses the next point. Each energy is then a single point with a search for lower electronic states, magnetic ones included. The values in HSE06-D3(BJ), optB88-vdW, rev-vdW-DF2 and ωB97M-V are such single points on r²SCAN+rVV10's structures, and not those methods' own minima or saddles.", "search": "The structures were proposed by the potential PET-MAD (PET-MAD-S 1.6, learned from r²SCAN without spin), with D3(BJ) added. For binding, the whole precursor was dropped on the layer from up to 30 starts, and the lowest were briefly annealed with the layer. A reaction's own start counts as bound too, unless the potential's way in to it has a hump that would hinder it. A lower start behind such a hump is noted, or listed as a reaction if it binds by over 1.8 eV. Each search's energies count from the lowest, in DFT, of a few forms of the layer alone, among them any lower one that it had itself made. These reactions were searched, unless a note says otherwise: the sort that is fastest on the clean face and up to two others, at the roomiest places that the layer leaves, and the likeliest of a few sorts of attack on the inhibitor. For each, the precursor was lowered into the layer from up to 30 starts, held with its bonds half made, and annealed. The lowest structures were climbed to saddles, or scanned along those bonds. Where the top was low, the precursor was also drawn back out by stages, to look for a higher point on its way in. DFT then converged the best path's top and its products, but didn't follow the path between them. A saddle has a negative curvature in DFT along the reacting bonds, and may have soft unstable motions besides. Where none was reached, the top is a structure that springs held, without the springs' energy, which can lie above or below the true saddle. Where the way in has a top too, the values are for the one whose free energy at 500 K is estimated to be higher, and each rate takes whichever is higher by its own method and temperature. A second learned potential also annealed some of the best structures, and its structure is used where DFT found that clearly lower. A lower pose or path, or another reaction altogether, may exist.", "states": "All of these are r²SCAN+rVV10's, unless a key names another method. An atom's number is its place in the cell, and a bonded neighbour is any atom within about 1.3 times the sum of the covalent radii, which at a saddle can be a mere contact. Energies count from the surface before the step, with any arriving gas far away. Atoms' moments are Hirshfeld's. A slab's gap and edges are those of the whole thin slab at its k-points, surface states and underside included, so they aren't the material's own. The dipole is the whole cell's, and is positive where its positive end is on top. The room above a site is the mean distance to the inhibitors' nearest heavy atom from points 1.5, 3 and 4.5 Å above it, each counted up to 6 Å. Positions are those of the precursor and the atoms that hold it, with the vacuum along +z.", "rates": "Rates are by transition-state theory, from each named method's energies on r²SCAN+rVV10's structures, with a value for each temperature. The spread is the range of the methods' logarithms. rev-vdW-DF2 and optB88-vdW are close kin, so their agreement shows little. Gases are ideal, with their translation, rigid rotation, symmetry number and spin. Calculated vibrations are r²SCAN+rVV10's harmonic ones, of the whole molecule and of the surface's light atoms that it engages. A small imaginary one counts as real, and any under 50 cm⁻¹ is raised to that. Estimated vibrations come from a rule of ours, which turns a gas's rigid motions into soft vibrations and is fitted to calculated ones, so their prefactors are only typical ones. On 919 calculated states, most of them outside that fit, it misses the free energy's thermal part by 12% on average (about 13-fold in a rate at 280 °C), and by far more with bulky ligands, so it's shifted to match a like calculated state where there is one. For a bulky precursor that is bonded or reacting on an insulator's layer, that shift instead comes from fits of ours to how tightly its structure is held, made on about 4,000 calculated states. With each face left out in turn, they miss those states' thermal part by 5% on average (about threefold in a rate at 250 °C). They're less sure in the most crowded states, and at a top that is no saddle. Every site is taken to cover 0.2 nm², to match the calculated one, to ignore its neighbours and to trap each molecule that strikes it while it's empty. Desorption follows from that by detailed balance. “At once” marks a constant over kT/h, about 10¹³ s⁻¹, where this theory fails and no spread is given. A reaction's rate is how fast an unreacted site is converted for good, if that were its only reaction. A product can fall back until its by-product leaves, or until a further step uses it up, which is assumed to take a second. Only the time that a site spends unreacted is counted, so a rate can exceed that step's. The rate includes the wait for a molecule, so it can't exceed the collisions, and methods that all reach that limit may still differ on the barrier. Tunnelling, other conformers and a weakly bound molecule's free gliding are left out, so the spread isn't the whole error. These are single steps on an ideal face, and not rates of growth."}, "known_errors": ["This method's transition states missed our check against measurements: r²SCAN+rVV10 put 18 of 19, mostly of small molecules on silicon and metals, lower against the gas than experiments do, and was off by 0.38 eV on average (76% of their mean size, or 3.7 decades in a rate at 250 °C), and rev-vdW-DF2 by 0.30 eV (59%). A second check judged r²SCAN+rVV10's mean errors by pass marks that we fixed beforehand. Its measurements are mostly of small molecules, and its desorptions mostly of weakly bound ones, near 200 K. The 55 free-energy barriers to desorption from metals were 22% off, mostly too high, which passes, but is no better than guessing one value for all (rev-vdW-DF2 was 30% off, mostly too low, and misses). Without Au and Ag r²SCAN+rVV10's error is 32%, which would miss. The 31 on bare oxides and graphite were 18% off, which passes (rev-vdW-DF2 was 29% off, and misses). The 20 prefactors of desorption were 1.5 decades off, mostly too high, which only just passes, but is no better than guessing one value for all. The 16 free-energy barriers to a first reaction on metals were 26% off, mostly too low, which misses (rev-vdW-DF2 was 26% off, mostly too low, and misses). The 14 free-energy barriers to a layer's decomposition on metals were 51% off, mostly too high, which misses, and is no better than guessing one value for all (rev-vdW-DF2 was 50% off, and misses). The worst was four times too high, in a perfect layer that left its fragments no free site, and 3 more layers gave no value. The 10 chances that a precursor reacts at a collision were 4.2 decades off, too high in 8, which misses, and is no better than guessing one value for all (rev-vdW-DF2 was 4.0 decades off, too high in 8, and misses). About half of those references are our estimates from the dose that saturates a face, whereas the calculation is for its best site. The 12 chances that H₂ or CH₄ reacts at a collision with a metal were 1.6 decades off, too high in 12, which passes (rev-vdW-DF2 was 1.0 decades off, too high in 10, and passes). The 43 full layers' densities were 27% off, which misses. On metals the outcome was right for 42 of 43 molecules that react on heating, and 18 of 27 that leave whole, which misses. Another 5 of its slowest cases hadn't ended. No rate was checked for a precursor of Mo, Ru or Hf, on a native oxide, or for any precursor on a layer.", "The layer is one packing in a small periodic cell, on an ideal slab, and a missing molecule repeats in every cell. A real layer has a range of gaps, and boundaries and dirt, and can spread aside to make room. A co-reactant can also change it, as by hydrolysing a silane's remaining ligands. So these numbers don't say whether a real film grows. No barrier in a layer has been checked against a measurement.", "Forty cases on layers were searched again, from another seed and with twice the effort. In r²SCAN+rVV10, 76 bound states moved by 0.06 eV on average (5% of the binding), and three were lower by 0.2 to 0.9 eV. 126 reactions' tops moved by 0.15 eV (13% of their mean distance from the gas's level): 12 were lower by 0.2 to 1.3 eV, and 14 higher by 0.2 to 1.0. So the fastest rate at 250 °C moved over a hundredfold on 17 of 75 faces. Both searches share their potentials and their rules for sites, and can miss the same path.", "Outside the rates, energies are electronic ones, extrapolated to no smearing, with no zero-point, thermal or entropy terms and no spin–orbit coupling. They hold for this slab and coverage, and the slab's size wasn't varied for this case.", "These are calculated steps on ideal slabs, and no forecast of whether or where a film grows, even where the methods agree. A rule that we built on such steps called 22 of 50 published cases of selective deposition rightly (44%), where always saying “no selectivity” gets 25.", "The SiO₂ slab isn't in its lowest form. The values here count from the slab as it was prepared, unless they say otherwise."], "doubts": ["This is one patch of 1.5 nm² of one glass, whose sites differ from each other and from other patches'. It has strained small rings, and hollows about 5 Å deep."], "on_the_full_layer": {"the_layer_alone": {"room_above_the_roomiest_site_Å": 3.2, "gap_eV": {"r²SCAN+rVV10": 5.7, "HSE06-D3(BJ)": 6.59}, "band_edges_from_the_vacuum_eV": {"r²SCAN+rVV10": {"highest_filled": -6.93, "lowest_empty": -1.22}, "HSE06-D3(BJ)": {"highest_filled": -7.57, "lowest_empty": -0.97}}, "dipole_e_Å": 0.06}, "binding": {"doubts": ["Some of these results are doubtful; see the notes after them."], "value": {"quantity": "adsorption energy of the whole precursor, which is negative where it binds", "eV": {"r²SCAN+rVV10": -0.7, "HSE06-D3(BJ)": -0.76, "optB88-vdW": -1.01, "rev-vdW-DF2": -0.61}, "agreement": "The slab's 4 methods with dispersion agree on the sign, and span 0.40 eV, or 57% of r²SCAN+rVV10's value."}, "held_by": "no bond or hydrogen bond, going by distances", "shortest_distances_Å": {"its H to an inhibitor's H": 2.24}, "height_of_its_Cu_above_the_undisturbed_layer's_highest_heavy_atom_Å": 2.0, "bader_charge_of_the_bound_molecule_e": 0.02, "notes_on_the_results": {"doubts": ["The bound precursor comes within 2.9 Å of its periodic image, so its energy includes that contact."]}}, "reactions": [{"sort": "exchange of its dmap with the face's O–H", "equation": "O–H* + Cu(dmap)₂ → O–Cu(dmap)* + Hdmap", "outcome": "DFT converged a saddle, which in the learned potential leads from the whole precursor to the products. On the way in between the inhibitors, the potential found no hump that lay above both its own top of the reaction and a level 1.1 eV under the gas.", "values": [{"quantity": "energy of the saddle, from the layer and the gas apart", "eV": {"r²SCAN+rVV10": 1.23, "HSE06-D3(BJ)": 1.2, "optB88-vdW": 0.86, "rev-vdW-DF2": 1.35}, "agreement": "The slab's 4 methods with dispersion agree on the sign, and span 0.49 eV, or 40% of r²SCAN+rVV10's value."}, {"quantity": "barrier, from the bound precursor to the saddle", "eV": {"r²SCAN+rVV10": 1.93, "HSE06-D3(BJ)": 1.96, "optB88-vdW": 1.86, "rev-vdW-DF2": 1.96}, "agreement": "The slab's 4 methods with dispersion span 0.10 eV, or 5% of r²SCAN+rVV10's value."}, {"quantity": "reaction energy with all the products on the surface, from the layer and the gas apart", "eV": {"r²SCAN+rVV10": 0.97, "HSE06-D3(BJ)": 0.95, "optB88-vdW": 0.65, "rev-vdW-DF2": 1.18}, "agreement": "The slab's 4 methods with dispersion agree on the sign, and span 0.53 eV, or 55% of r²SCAN+rVV10's value."}, {"quantity": "reaction energy with its last product in the gas, from the layer and the gas apart", "eV": {"r²SCAN+rVV10": 1.6, "HSE06-D3(BJ)": 1.49, "optB88-vdW": 1.16, "rev-vdW-DF2": 1.35}, "agreement": "The slab's 4 methods with dispersion agree on the sign, and span 0.44 eV, or 28% of r²SCAN+rVV10's value."}], "states": [{"state": "the reaction's top", "energy_eV": 1.23, "lengths_Å": {"H95–O151": 1.08, "Cu150–O94": 2.33, "O94–H95": 1.42, "Cu150–O151": 1.93, "Cu150–N155": 3.45}, "height_of_its_Cu_above_the_undisturbed_layer's_highest_heavy_atom_Å": -0.1, "bonded_neighbours_Å": {"O94": "Si72 1.60", "H95": "O151 1.08", "Cu150": "O170 1.82, O151 1.93, N174 2.09", "O151": "H95 1.08, C152 1.45, Cu150 1.93"}, "bader_charges_e": {"O94": -1.54, "H95": 0.63, "Cu150": 1.11, "O151": -1.15}, "moments_muB": {"cell": 1.0, "Cu150": 0.6, "O170": 0.15}, "gap_eV": {"r²SCAN+rVV10": 1.34, "HSE06-D3(BJ)": 3.14}, "dipole_e_Å": 0.94}, {"state": "the products on the surface", "energy_eV": 0.97, "lengths_Å": {"H95–O151": 0.98, "Cu150–O94": 1.93, "O94–H95": 2.46, "Cu150–O151": 2.07, "Cu150–N155": 3.79}, "height_of_its_Cu_above_the_undisturbed_layer's_highest_heavy_atom_Å": -0.5, "bonded_neighbours_Å": {"O94": "Si72 1.58, Cu150 1.93", "H95": "O151 0.98", "Cu150": "O170 1.87, O94 1.93, O151 2.07, N174 2.11", "O151": "H95 0.98, C152 1.47, Cu150 2.07"}, "bader_charges_e": {"O94": -1.53, "H95": 0.62, "Cu150": 1.14, "O151": -1.15}, "moments_muB": {"cell": 1.0, "Cu150": 0.62, "O170": 0.17}, "gap_eV": {"r²SCAN+rVV10": 1.39, "HSE06-D3(BJ)": 3.36}, "dipole_e_Å": 0.77}, {"state": "the surface without what leaves", "energy_eV": 1.6, "lengths_Å": {"Cu150–O94": 1.78}, "height_of_its_Cu_above_the_undisturbed_layer's_highest_heavy_atom_Å": -1.3, "bonded_neighbours_Å": {"O94": "Si72 1.60, Cu150 1.78", "Cu150": "O170 1.76, O94 1.78"}, "bader_charges_e": {"O94": -1.45, "Cu150": 1.01}, "moments_muB": {"cell": 1.0, "Cu150": 0.49, "O170": 0.27}, "gap_eV": {"r²SCAN+rVV10": 0.76, "HSE06-D3(BJ)": 2.06}, "dipole_e_Å": 0.58}], "positions_Å": {"the reaction's top": "Si72 8.45 6.81 14.83; O94 7.60 6.46 16.13; H95 8.50 5.85 17.03; Cu150 7.14 6.49 18.42; O151 8.78 5.55 18.03; C152 8.66 4.10 18.08; C153 9.61 3.51 17.06; C154 9.00 3.60 19.47; N155 8.00 3.87 20.50; C156 6.79 3.08 20.28; C157 8.54 3.56 21.81; H158 7.64 3.82 17.81; H159 10.64 3.78 17.28; H160 9.52 2.43 17.05; H161 9.38 3.89 16.07; H162 9.94 4.07 19.78; H163 9.19 2.51 19.40; H164 7.00 1.99 20.32; H165 6.34 3.31 19.32; H166 6.06 3.31 21.06; H167 9.44 4.16 21.99; H168 7.81 3.79 22.58; H169 8.82 2.50 21.91; O170 5.38 6.56 18.90; C171 5.14 7.02 20.20; C172 4.01 6.23 20.83; C173 6.43 6.89 21.01; N174 7.55 7.45 20.23; C175 8.85 7.05 20.80; C176 7.49 8.92 20.21; H177 4.84 8.08 20.17; H178 3.09 6.37 20.26; H179 3.83 6.55 21.86; H180 4.25 5.16 20.83; H181 6.36 7.40 21.99; H182 6.65 5.83 21.16; H183 9.65 7.47 20.20; H184 8.93 7.41 21.83; H185 8.91 5.97 20.78; H186 8.31 9.31 19.61; H187 6.55 9.26 19.79; H188 7.58 9.30 21.23"}}, {"sort": "an attack across the Si–O bond that anchors the inhibitor", "equation": "O–[C₃H₉Si]* + Cu(dmap)₂ → O–Cu(dmap)* + [C₃H₉Si]dmap"}], "rates": {"celsius": [150, 250, 350], "gas_pressure_Pa": 10, "log10_collisions_with_a_site_per_second": [4.2, 4.1, 4.1], "the_whole_molecule": {"vibrations": "estimated", "entropy_of_adsorption_J_per_mol_K_at_250_C_and_1_bar": -213, "desorption": {"log10_rate_constant_per_second": {"r²SCAN+rVV10": [12.0, "at once", "at once"], "rev-vdW-DF2": ["at once", "at once", "at once"], "optB88-vdW": [8.4, 10.4, 11.8], "HSE06-D3(BJ)": [11.3, 12.8, "at once"]}}, "log10_share_of_sites_taken_if_it_did_not_react": {"r²SCAN+rVV10": [-7.8, -9.2, -10.2], "rev-vdW-DF2": [-8.9, -10.1, -10.9], "optB88-vdW": [-4.2, -6.3, -7.7], "HSE06-D3(BJ)": [-7.1, -8.7, -9.7], "spread": [4.7, 3.8, 3.2]}}, "reactions": [{"equation": "O–H* + Cu(dmap)₂ → O–Cu(dmap)* + Hdmap", "vibrations": "estimated", "over_its_transition_state_from_the_bound_molecule": {"log10_prefactor_per_second_at_250_C": 12.2, "arrhenius_activation_energy_eV_at_250_C": {"r²SCAN+rVV10": 1.93, "rev-vdW-DF2": 1.95, "optB88-vdW": 1.86, "HSE06-D3(BJ)": 1.95}, "log10_rate_constant_per_second": {"r²SCAN+rVV10": [-10.8, -6.4, -3.4], "rev-vdW-DF2": [-11.1, -6.6, -3.6], "optB88-vdW": [-9.9, -5.7, -2.9], "HSE06-D3(BJ)": [-11.0, -6.6, -3.6], "spread": [1.2, 0.9, 0.7]}}, "log10_reverse_rate_constant_per_second": {"r²SCAN+rVV10": [10.6, 11.1, 11.5], "rev-vdW-DF2": [11.8, 12.1, 12.3], "optB88-vdW": [11.3, 11.7, 11.9], "HSE06-D3(BJ)": [10.8, 11.3, 11.6], "spread": [1.2, 1.0, 0.8]}, "desorption_of_its_by_product": "at once", "log10_chance_that_a_colliding_molecule_reacts_before_it_leaves": {"r²SCAN+rVV10": [-22.8, -19.8, -17.7], "rev-vdW-DF2": [-24.1, -20.9, -18.6], "optB88-vdW": [-18.3, -16.2, -14.7], "HSE06-D3(BJ)": [-22.4, -19.4, -17.4], "spread": [5.8, 4.7, 3.9]}, "log10_rate_per_site_per_second_if_it_were_the_only_reaction": {"r²SCAN+rVV10": [-18.6, -15.6, -13.6], "rev-vdW-DF2": [-19.9, -16.7, -14.5], "optB88-vdW": [-14.1, -12.0, -10.5], "HSE06-D3(BJ)": [-18.2, -15.3, -13.3], "spread": [5.8, 4.7, 4.0]}}, {"equation": "O–[C₃H₉Si]* + Cu(dmap)₂ → O–Cu(dmap)* + [C₃H₉Si]dmap, where the inhibitor's group is in square brackets", "vibrations": "estimated", "over_its_transition_state_from_the_bound_molecule": {"log10_prefactor_per_second_at_250_C": 11.6, "log10_rate_constant_per_second": {"r²SCAN+rVV10": [-16.9, -11.5, -7.8], "rev-vdW-DF2": [-18.6, -12.9, -8.9], "optB88-vdW": [-17.6, -12.0, -8.3], "HSE06-D3(BJ)": [-18.6, -12.8, -8.9], "spread": [1.7, 1.4, 1.1]}}, "log10_rate_per_site_per_second_if_it_were_the_only_reaction": {"r²SCAN+rVV10": [-24.8, -20.7, -18.0], "rev-vdW-DF2": [-27.5, -22.9, -19.8], "optB88-vdW": [-21.8, -18.3, -15.9], "HSE06-D3(BJ)": [-25.7, -21.5, -18.6], "spread": [5.7, 4.6, 3.9]}}]}}, "on_the_layer_with_one_molecule_missing": {"the_layer_alone": {"room_above_the_roomiest_site_Å": 4.3, "gap_eV": {"r²SCAN+rVV10": 5.64, "HSE06-D3(BJ)": 6.53}, "band_edges_from_the_vacuum_eV": {"r²SCAN+rVV10": {"highest_filled": -7.07, "lowest_empty": -1.43}, "HSE06-D3(BJ)": {"highest_filled": -7.71, "lowest_empty": -1.18}}, "dipole_e_Å": -0.1}, "binding": {"value": {"quantity": "adsorption energy of the whole precursor, which is negative where it binds", "eV": {"r²SCAN+rVV10": -1.11, "HSE06-D3(BJ)": -1.13, "optB88-vdW": -1.43, "rev-vdW-DF2": -0.97, "ωB97M-V": -1.25}, "agreement": "The slab's 5 methods with dispersion agree on the sign, and span 0.46 eV, or 41% of r²SCAN+rVV10's value."}, "held_by": "hydrogen bonding of its O to the face's H", "shortest_distances_Å": {"its O to the face's H": 1.41}, "height_of_its_Cu_above_the_undisturbed_layer's_highest_heavy_atom_Å": 1.0, "bader_charge_of_the_bound_molecule_e": 0.1}, "reactions": [{"sort": "exchange of its dmap with the face's O–H", "equation": "O–H* + Cu(dmap)₂ → O–Cu(dmap)* + Hdmap"}, {"sort": "an attack across the Si–O bond that anchors the inhibitor", "equation": "O–[C₃H₉Si]* + Cu(dmap)₂ → O–Cu(dmap)* + [C₃H₉Si]dmap", "outcome": "DFT converged a saddle. On the way in between the inhibitors, the potential found no hump that lay above both its own top of the reaction and a level 1.1 eV under the gas.", "doubts": ["Some of these results are doubtful; see the notes after them."], "values": [{"quantity": "energy of the saddle, from the layer and the gas apart", "eV": {"r²SCAN+rVV10": 0.97, "HSE06-D3(BJ)": 1.05, "optB88-vdW": 0.77, "rev-vdW-DF2": 1.26, "ωB97M-V": 0.64}, "agreement": "The slab's 5 methods with dispersion agree on the sign, and span 0.62 eV, or 64% of r²SCAN+rVV10's value."}, {"quantity": "barrier, from the bound precursor to the saddle", "eV": {"r²SCAN+rVV10": 2.09, "HSE06-D3(BJ)": 2.18, "optB88-vdW": 2.2, "rev-vdW-DF2": 2.23, "ωB97M-V": 1.89}, "agreement": "The slab's 5 methods with dispersion span 0.34 eV, or 16% of r²SCAN+rVV10's value."}, {"quantity": "reaction energy with all the products on the surface, from the layer and the gas apart", "eV": {"r²SCAN+rVV10": 0.21, "HSE06-D3(BJ)": 0.18, "optB88-vdW": -0.1, "rev-vdW-DF2": 0.35, "ωB97M-V": 0.01}, "agreement": "The slab's 5 methods with dispersion disagree on the sign, and span 0.45 eV, or 214% of r²SCAN+rVV10's value."}, {"quantity": "reaction energy with its last product in the gas, from the layer and the gas apart", "eV": {"r²SCAN+rVV10": 0.75, "HSE06-D3(BJ)": 0.77, "optB88-vdW": 0.68, "rev-vdW-DF2": 0.72, "ωB97M-V": 0.69}, "agreement": "The slab's 5 methods with dispersion agree on the sign, and span 0.09 eV, or 12% of r²SCAN+rVV10's value."}], "states": [{"state": "the reaction's top", "energy_eV": 0.97, "lengths_Å": {"Si99–O139": 2.31, "Cu138–O91": 2.45, "Si99–O91": 1.77, "Cu138–O139": 1.87, "Cu138–N143": 2.13}, "height_of_its_Cu_above_the_undisturbed_layer's_highest_heavy_atom_Å": -0.1, "bonded_neighbours_Å": {"O91": "Si71 1.63, Si99 1.77", "Si99": "O91 1.77, C104 1.86, C108 1.89, C100 1.90", "Cu138": "O139 1.87, O158 1.89, N143 2.13, N162 2.18", "O139": "C140 1.40, Cu138 1.87"}, "bader_charges_e": {"O91": -1.66, "Si99": 3.01, "Cu138": 1.12, "O139": -1.17}, "moments_muB": {"cell": 1.0, "Cu138": 0.62}, "gap_eV": {"r²SCAN+rVV10": 1.67, "HSE06-D3(BJ)": 3.56}, "dipole_e_Å": 0.91}, {"state": "the products on the surface", "energy_eV": 0.21, "lengths_Å": {"Si99–O139": 1.68, "Cu138–O91": 1.78, "Si99–O91": 3.78, "Cu138–O139": 3.91, "Cu138–N143": 3.76}, "height_of_its_Cu_above_the_undisturbed_layer's_highest_heavy_atom_Å": -1.0, "bonded_neighbours_Å": {"O91": "Si71 1.60, Cu138 1.78", "Si99": "O139 1.68, C104 1.85, C108 1.86, C100 1.87", "Cu138": "O91 1.78, O158 1.89, N162 1.96", "O139": "C140 1.42, Si99 1.68"}, "bader_charges_e": {"O91": -1.45, "Si99": 3.04, "Cu138": 1.09, "O139": -1.41}, "moments_muB": {"cell": 1.0, "Cu138": 0.6, "O158": 0.16, "O91": 0.11}, "gap_eV": {"r²SCAN+rVV10": 1.26, "HSE06-D3(BJ)": 2.89}, "dipole_e_Å": 0.91}, {"state": "the surface without what leaves", "energy_eV": 0.75, "lengths_Å": {"Cu138–O91": 1.76}, "height_of_its_Cu_above_the_undisturbed_layer's_highest_heavy_atom_Å": -1.1, "bonded_neighbours_Å": {"O91": "Si71 1.60, Cu138 1.76", "Cu138": "O91 1.76, O158 1.88, N162 1.95"}, "bader_charges_e": {"O91": -1.44, "Cu138": 1.07}, "moments_muB": {"cell": 1.0, "Cu138": 0.6, "O158": 0.16, "O91": 0.13}, "gap_eV": {"r²SCAN+rVV10": 1.69, "HSE06-D3(BJ)": 3.57}, "dipole_e_Å": 1.14}], "notes_on_the_results": {"doubts": ["Its saddle wasn't followed down to the reactants and the products."]}}], "rates": {"celsius": [150, 250, 350], "gas_pressure_Pa": 10, "log10_collisions_with_a_site_per_second": [4.2, 4.1, 4.1], "the_whole_molecule": {"vibrations": "estimated", "entropy_of_adsorption_J_per_mol_K_at_250_C_and_1_bar": -213, "desorption": {"log10_prefactor_per_second_at_250_C": 19.0, "arrhenius_activation_energy_eV_at_250_C": {"r²SCAN+rVV10": 1.0, "rev-vdW-DF2": 0.85, "optB88-vdW": 1.32, "HSE06-D3(BJ)": 1.01, "ωB97M-V": 1.14}, "log10_rate_constant_per_second": {"r²SCAN+rVV10": [7.1, 9.4, 10.9], "rev-vdW-DF2": [8.8, 10.8, 12.1], "optB88-vdW": [3.4, 6.4, 8.4], "HSE06-D3(BJ)": [7.0, 9.3, 10.8], "ωB97M-V": [5.4, 8.0, 9.8], "spread": [5.4, 4.4, 3.7]}}, "log10_share_of_sites_taken_if_it_did_not_react": {"r²SCAN+rVV10": [-2.9, -5.3, -6.8], "rev-vdW-DF2": [-4.6, -6.7, -8.0], "optB88-vdW": [-0.1, -2.2, -4.3], "HSE06-D3(BJ)": [-2.8, -5.1, -6.7], "ωB97M-V": [-1.3, -3.9, -5.7], "spread": [4.5, 4.5, 3.7]}}, "reactions": [{"equation": "O–H* + Cu(dmap)₂ → O–Cu(dmap)* + Hdmap"}, {"equation": "O–[C₃H₉Si]* + Cu(dmap)₂ → O–Cu(dmap)* + [C₃H₉Si]dmap, where the inhibitor's group is in square brackets", "vibrations": "estimated", "over_its_transition_state_from_the_bound_molecule": {"log10_prefactor_per_second_at_250_C": 11.3, "log10_rate_constant_per_second": {"r²SCAN+rVV10": [-13.8, -9.0, -5.8], "rev-vdW-DF2": [-15.5, -10.4, -6.9], "optB88-vdW": [-15.2, -10.1, -6.7], "HSE06-D3(BJ)": [-14.9, -9.9, -6.5], "ωB97M-V": [-11.5, -7.2, -4.2], "spread": [4.0, 3.2, 2.7]}}, "log10_rate_per_site_per_second_if_it_were_the_only_reaction": {"r²SCAN+rVV10": [-16.7, -14.3, -12.6], "rev-vdW-DF2": [-20.2, -17.1, -14.9], "optB88-vdW": [-15.2, -12.3, -11.0], "HSE06-D3(BJ)": [-17.7, -15.1, -13.3], "ωB97M-V": [-12.8, -11.1, -9.9], "spread": [7.4, 6.0, 5.0]}}]}}, "run_times": ["annealing of the layer with the learned potential PET-MAD and D3(BJ), 2 runs (137 to 149 atoms): 374 to 556 s each on 16 vCPUs (AMD EPYC).", "search for the precursor's poses on the layer with the learned potential PET-MAD and D3(BJ), 2 runs (176 to 188 atoms): 1,052 to 1,247 s each on 16 vCPUs (AMD EPYC).", "search for the precursor's reaction in the layer with the learned potential PET-MAD and D3(BJ), 4 runs (176 to 188 atoms): 3,441 to 3,884 s each on 16 vCPUs (AMD EPYC, Intel Xeon).", "r²SCAN+rVV10 relaxation of a molecule in the DFT code, with the learned potential PET-MAD choosing the steps, 3 runs (32 to 39 atoms): 42 to 122 s each on 16 vCPUs (AMD EPYC).", "r²SCAN+rVV10 single point of a molecule in the DFT code, with a search for lower electronic states, 3 runs (32 to 39 atoms): 44 to 110 s each on 16 vCPUs (AMD EPYC, Intel Xeon).", "r²SCAN+rVV10 relaxation, with the learned potential PET-MAD choosing the steps, 19 runs (137 to 188 atoms): 31 to 589 s each on 16 vCPUs (AMD EPYC, Intel Xeon).", "anneals by molecular dynamics, and relaxations with a learned potential, and not DFT, 6 runs (176 to 188 atoms): 79 to 134 s each on one shared H100.", "r²SCAN+rVV10 single point, with a search for lower electronic states, 17 runs (137 to 188 atoms): 89 to 501 s each on 16 vCPUs (AMD EPYC, Intel Xeon).", "r²SCAN+rVV10 search for a saddle in the DFT code, with the learned potential PET-MAD choosing the steps, 6 runs (176 to 188 atoms): 228 to 1,459 s each on 16 vCPUs (AMD EPYC, Intel Xeon).", "r²SCAN+rVV10 relaxation of a molecule in the DFT code, with the learned potential PET-MAD choosing the steps (20 atoms): 118 s on 8 vCPUs (Intel Xeon).", "r²SCAN+rVV10 single point of a molecule in the DFT code, with a search for lower electronic states (20 atoms): 108 s on 8 vCPUs (Intel Xeon).", "search for a free molecule's chelates with the learned potential PET-MAD and D3(BJ), 4 runs (32 atoms): 101 to 104 s each on 8 vCPUs (AMD EPYC).", "rev-vdW-DF2 single point, with a search for lower electronic states, 2 runs (137 to 149 atoms): 55 to 58 s each on 16 vCPUs (AMD EPYC).", "optB88-vdW single point, with a search for lower electronic states, 2 runs (137 to 149 atoms): 54 to 60 s each on 16 vCPUs (AMD EPYC, Intel Xeon).", "HSE06-D3(BJ) single point, with a search for lower electronic states (149 atoms): 21 s on one H200.", "rev-vdW-DF2 single point of a molecule in the DFT code, with a search for lower electronic states, 3 runs (32 to 39 atoms): 74 to 110 s each on 16 vCPUs (Intel Xeon).", "optB88-vdW single point of a molecule in the DFT code, with a search for lower electronic states, 3 runs (32 to 39 atoms): 24 to 111 s each on 16 vCPUs (AMD EPYC, Intel Xeon).", "HSE06-D3(BJ) single point of a molecule in the DFT code, with a search for lower electronic states, 3 runs (32 to 39 atoms): 106 to 179 s each on 16 vCPUs (Intel Xeon).", "rev-vdW-DF2 single point of a molecule in the DFT code, with a search for lower electronic states (20 atoms): 69 s on 8 vCPUs (Intel Xeon).", "optB88-vdW single point of a molecule in the DFT code, with a search for lower electronic states (20 atoms): 63 s on 8 vCPUs (Intel Xeon).", "HSE06-D3(BJ) single point of a molecule in the DFT code, with a search for lower electronic states (20 atoms): 110 s on 8 vCPUs (Intel Xeon).", "rev-vdW-DF2 single points on 7 structures in the DFT code, with a search for lower electronic states, 2 runs (176 to 188 atoms): 1,179 to 1,610 s each on 16 vCPUs (Intel Xeon).", "optB88-vdW single points on 7 structures in the DFT code, with a search for lower electronic states, 2 runs (176 to 188 atoms): 1,702 to 1,732 s each on 16 vCPUs (Intel Xeon).", "HSE06-D3(BJ) single points on 7 structures in the DFT code, with a search for lower electronic states, 2 runs (176 to 188 atoms): 6,209 to 7,046 s each on 16 vCPUs (Intel Xeon).", "HSE06-D3(BJ) single point, with a search for lower electronic states (137 atoms): 19 s on one H100.", "ωB97M-V single point, with a search for lower electronic states (137 atoms): 30 s on one H100.", "ωB97M-V single point of a molecule in the DFT code, with a search for lower electronic states, 2 runs (32 to 39 atoms): 313 to 349 s each on 16 vCPUs (Intel Xeon).", "ωB97M-V single point of a molecule in the DFT code, with a search for lower electronic states (20 atoms): 221 s on 8 vCPUs (Intel Xeon).", "ωB97M-V single points on 7 structures in the DFT code, with a search for lower electronic states (176 atoms): 8,889 s on 16 vCPUs (Intel Xeon).", "r²SCAN+rVV10 force constants by finite differences in the DFT code, 6 runs (39 to 176 atoms): 244 to 5,591 s each on 16 vCPUs (AMD EPYC, Intel Xeon)."]}